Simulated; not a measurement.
{"material": "amorphous SiO₂/largely crystalline HfO₂ with an oxide layer of 50% B and 50% Ba, at 10.9×10¹⁴ cations/cm²", "family": "thinner and thicker dipole layers between amorphous silica and largely crystalline hafnia", "design": {"dopant": "B", "codopant": "Ba", "share": 50, "cations": 12}, "added_cations_1e14_per_cm2": {"B": 5.44, "Ba": 5.44}, "method": "Learned potentials made this structure. NEP89 quenched the two films, and PET-MAD relaxed them, and then, with every mass set to 25 u, melted the middle of the stack at 5000 K, held it at 3200 K for 4.5 ps, cooled it to 1400 K in 9 ps and then to 100 K, and relaxed it. r²SCAN at 500 eV (PAW, Γ point, dipole correction) then relaxed it for up to 12 steps, towards 0.12 eV/Å. Atoms tagged 0 stayed where the potentials put them, and those tagged 2 moved as one body. The undoped stacks' and crystalline oxides' values were calculated beforehand in the DFT code, with the same PAW files. A threshold shift is the vacuum step of a blank, which is the same stack with a layer of HfO₂, less this stack's. The blank's layer has as many cations as this one. What HSE06 adds to the blank is taken from a blank with eight. No cell was tested for whether bonds still join the silica to the hafnia.", "check_against_measurements": "At this dose the method failed its check. With La, Al and Y, mean shifts from the blank were 0.37 V off, where predicting no shift gives 0.29, though the three came out in the measured order. From the stack with no layer, which wasn't the check's zero, they were 0.20 V off. The measured values were interpolated or scaled from other doses, and the other elements and quantities are unchecked at this one. No measured shift was compared for B. No measured shift was compared for Ba.", "limits": "There is no silicon channel, gate metal or fixed charge, and the layer was put at the interface by hand. The potentials have no explicit long-range electrostatics. PET-MAD's energies favour large dipoles more than r²SCAN's do, so it probably exaggerates differences between layers. The slab's free faces can set its gap. The melt's height is fixed by an assumed volume for each oxide, which the added thickness mostly repeats.", "note": "This is one small glass. Its step scatters from glass to glass by 0.6 to 1.2 V, depending on the layer, so only the mean of many is a prediction. A state's shares are as the DFT code divides it among the atoms, and another division would give other shares.", "zero_of_the_shifts": "The blank only adds HfO₂ to HfO₂, which should shift nothing, yet its vacuum step lies 0.41 ± 0.05 V from that of the stack with no layer, for an unknown cause. So the zero of these shifts is unsure by about that much, and those from the blank were mostly more negative than the measured ones.", "threshold_shift_of_all_cells_V": {"mean": -1.171, "standard_error": 0.091, "cells": 126, "mean_from_the_stack_with_no_layer": -0.758}, "r2SCAN": {"vacuum_step_hafnia_less_silica_eV": 0.813, "slab_gap_eV": 3.318, "highest_filled_state_shares": {"O": 0.92, "Si": 0.01, "Hf": 0.05, "Ba": 0.03, "B": 0.0}, "lowest_empty_state_shares": {"O": 0.7, "Si": 0.27, "Hf": 0.0, "Ba": 0.03, "B": 0.01}, "threshold_shift_V": -2.363, "largest_force_left_eV_per_angstrom": 0.107, "dopants": {"B": {"effective_coordination_number": 2.92, "oxygen_bond_angstrom": 1.37, "share_of_its_oxygens_on_Si": 0.29, "share_of_its_oxygens_on_Hf": 0.47}, "Ba": {"effective_coordination_number": 5.25, "oxygen_bond_angstrom": 2.669, "share_of_its_oxygens_on_Si": 0.29, "share_of_its_oxygens_on_Hf": 0.61}}, "Si_O_Si_bridges": 43, "oxygens_on_one_Si": 10, "O_O_bonds": 0}, "structure_from_the_learned_potentials": {"cell_angstrom": [10.5, 10.5, 31.0], "elements": "O Si Si O O O Si O O O O Si O Si Si O Si Si O O O Si Si O O O O O O O O O Si O O O Si Si O O O Si O O O O Si O Si O Si O O O O Si O O Si Si O O Si Si O O Si O Si O O O Hf O O Hf O O Hf O O O Hf Hf Hf O O Hf O O Hf O O Hf O O O Hf O O O O O O Hf Hf O O O O O O O O O O O Hf Hf O O O O O O Hf Hf O O Hf O O Hf Hf Hf O O O O Hf O Hf Hf Hf O O Ba O B O B O O Ba O O Ba B O O B B O Ba Ba O B Ba O O O", "tags": "110111100111101011111011101101111001010000000011000001100111110010010000122122112221122122111222111111122111211212221221112122122211222221111221111111111111111111111111111", "positions_angstrom": [[1.622, 2.695, 9.899], [1.66, 7.983, 9.652], [0.545, 3.571, 9.099], [0.553, 2.68, 12.343], [10.401, 4.678, 10.136], [8.435, 3.065, 12.179], [4.311, 2.794, 13.171], [4.433, 6.752, 5.512], [5.133, 9.379, 6.008], [8.88, 9.369, 10.73], [4.865, 5.532, 9.774], [0.283, 5.879, 11.186], [9.318, 0.741, 13.117], [8.955, 9.348, 7.148], [8.086, 6.272, 12.916], [5.259, 4.156, 5.568], [8.125, 2.874, 16.683], [7.798, 8.185, 10.75], [0.929, 9.693, 16.973], [4.654, 0.195, 10.562], [6.93, 5.185, 12.58], [8.358, 6.497, 8.402], [3.333, 10.152, 11.343], [5.74, 2.905, 12.383], [3.159, 3.227, 12.076], [4.256, 7.725, 7.949], [8.383, 6.848, 10.008], [1.557, 5.633, 12.084], [6.817, 6.023, 8.326], [4.259, 3.815, 14.426], [0.766, 2.11, 17.316], [7.55, 7.702, 12.311], [5.938, 10.332, 9.659], [9.848, 2.943, 8.124], [9.446, 10.3, 8.362], [3.912, 9.585, 12.756], [4.066, 5.213, 5.946], [1.892, 2.382, 11.474], [5.896, 3.523, 7.978], [5.955, 1.586, 6.053], [10.474, 4.151, 5.835], [6.244, 3.152, 6.432], [1.408, 8.662, 8.185], [2.59, 8.597, 5.945], [10.284, 9.016, 6.223], [8.441, 7.936, 7.722], [7.026, 3.718, 11.834], [9.71, 1.394, 10.543], [6.064, 0.06, 6.666], [7.864, 3.404, 6.246], [1.165, 8.214, 6.652], [2.559, 4.74, 5.498], [1.379, 4.453, 8.001], [7.295, 0.715, 9.836], [2.246, 0.81, 11.501], [1.242, 4.994, 6.45], [0.971, 6.608, 6.481], [2.559, 6.616, 9.571], [9.601, 1.898, 12.132], [8.865, 0.233, 9.833], [6.417, 8.783, 10.069], [6.934, 4.034, 10.248], [9.262, 3.897, 6.91], [3.867, 6.323, 8.739], [2.584, 8.931, 10.583], [5.434, 0.229, 8.166], [4.122, 8.143, 6.351], [0.377, 7.354, 10.399], [6.134, 4.733, 9.039], [9.126, 5.378, 7.552], [7.634, 10.082, 6.509], [3.843, 5.244, 7.545], [4.375, 2.441, 19.748], [5.571, 7.692, 23.685], [5.569, 10.415, 23.492], [7.383, 7.388, 20.25], [9.07, 7.691, 23.684], [7.322, 5.205, 25.446], [5.029, 3.992, 16.307], [7.288, 6.068, 21.833], [9.073, 10.414, 23.492], [0.32, 2.764, 25.496], [9.07, 3.912, 25.073], [9.366, 4.986, 21.314], [5.54, 0.006, 21.32], [3.819, 5.206, 25.447], [9.068, 2.441, 23.684], [5.463, 7.167, 17.102], [3.819, 8.014, 25.499], [7.32, 2.764, 25.502], [9.14, 0.269, 21.11], [8.606, 3.285, 20.612], [9.548, 5.97, 12.308], [9.072, 9.161, 25.075], [0.321, 8.013, 25.498], [0.321, 10.456, 25.449], [8.796, 1.326, 19.334], [2.033, 5.398, 21.373], [3.922, 1.233, 21.782], [8.602, 8.92, 20.686], [6.518, 9.105, 16.729], [8.936, 6.138, 19.814], [3.073, 9.336, 20.738], [0.319, 5.206, 25.447], [2.071, 3.911, 25.073], [10.229, 0.607, 17.796], [3.88, 6.463, 21.879], [4.245, 8.253, 18.203], [7.32, 10.454, 25.449], [5.768, 8.6, 20.865], [2.72, 6.749, 14.386], [9.072, 5.165, 23.489], [3.555, 4.13, 20.756], [2.071, 10.414, 23.492], [5.571, 5.166, 23.49], [5.571, 2.44, 23.686], [7.294, 0.861, 21.79], [5.571, 3.912, 25.074], [7.32, 6.576, 23.973], [0.281, 1.159, 21.916], [5.579, 6.265, 19.749], [0.316, 6.428, 21.907], [2.071, 2.44, 23.684], [4.688, 7.658, 15.326], [3.82, 2.764, 25.499], [3.82, 1.325, 23.975], [5.42, 5.013, 21.332], [7.321, 8.013, 25.5], [2.069, 5.165, 23.49], [2.07, 9.161, 25.074], [2.464, 1.755, 19.635], [0.633, 4.203, 20.654], [0.319, 6.576, 23.972], [5.571, 9.162, 25.075], [0.319, 1.325, 23.974], [2.07, 7.692, 23.682], [3.82, 10.455, 25.45], [7.328, 7.594, 18.2], [2.303, 6.554, 19.754], [1.982, 0.48, 21.006], [6.626, 5.486, 16.096], [7.319, 1.326, 23.975], [3.82, 6.576, 23.972], [3.953, 7.698, 20.088], [8.284, 3.371, 18.237], [4.231, 5.565, 17.133], [8.039, 10.012, 14.765], [5.553, 10.272, 14.404], [7.833, 5.306, 15.511], [8.855, 1.484, 16.409], [1.355, 8.556, 16.321], [8.663, 4.24, 15.784], [8.774, 9.428, 17.555], [1.722, 4.0, 18.296], [5.311, 0.692, 19.478], [0.369, 10.346, 19.756], [0.662, 5.444, 14.578], [3.331, 7.67, 15.139], [2.617, 8.731, 15.707], [0.72, 7.37, 16.371], [4.551, 0.023, 13.626], [8.514, 2.686, 19.419], [8.285, 6.254, 14.54], [0.165, 7.852, 18.993], [4.29, 0.072, 16.928], [6.58, 2.734, 16.247], [7.588, 8.815, 17.528], [3.99, 6.357, 12.381], [4.209, 2.863, 17.741], [5.965, 3.343, 20.558], [3.949, 1.301, 13.626]]}, "structure_after_r2SCAN": {"cell_angstrom": [10.5, 10.5, 31.0], "elements": "O Si Si O O O Si O O O O Si O Si Si O Si Si O O O Si Si O O O O O O O O O Si O O O Si Si O O O Si O O O O Si O Si O Si O O O O Si O O Si Si O O Si Si O O Si O Si O O O Hf O O Hf O O Hf O O O Hf Hf Hf O O Hf O O Hf O O Hf O O O Hf O O O O O O Hf Hf O O O O O O O O O O O Hf Hf O O O O O O Hf Hf O O Hf O O Hf Hf Hf O O O O Hf O Hf Hf Hf O O Ba O B O B O O Ba O O Ba B O O B B O Ba Ba O B Ba O O O", "tags": "110111100111101011111011101101111001010000000011000001100111110010010000122122112221122122111222111111122111211212221221112122122211222221111221111111111111111111111111111", "positions_angstrom": [[1.631, 2.693, 9.887], [1.658, 7.964, 9.647], [0.545, 3.571, 9.099], [0.573, 2.653, 12.322], [10.404, 4.677, 10.128], [8.469, 3.052, 12.148], [4.365, 2.722, 13.138], [4.433, 6.752, 5.512], [5.133, 9.379, 6.008], [8.893, 9.361, 10.719], [4.868, 5.534, 9.767], [0.319, 5.859, 11.194], [9.338, 0.694, 13.044], [8.955, 9.348, 7.148], [8.12, 6.252, 12.909], [5.259, 4.156, 5.568], [8.172, 2.815, 16.596], [7.811, 8.178, 10.749], [0.966, 9.692, 16.872], [4.651, 0.19, 10.555], [6.969, 5.159, 12.566], [8.358, 6.497, 8.402], [3.333, 10.121, 11.334], [5.773, 2.872, 12.318], [3.192, 3.152, 12.063], [4.256, 7.725, 7.949], [8.39, 6.845, 9.999], [1.603, 5.602, 12.064], [6.817, 6.023, 8.326], [4.306, 3.734, 14.393], [0.787, 2.133, 17.28], [7.578, 7.679, 12.302], [5.938, 10.326, 9.665], [9.848, 2.943, 8.124], [9.446, 10.3, 8.362], [3.919, 9.504, 12.715], [4.066, 5.213, 5.946], [1.911, 2.35, 11.458], [5.896, 3.523, 7.978], [5.955, 1.586, 6.053], [10.474, 4.151, 5.835], [6.244, 3.152, 6.432], [1.408, 8.662, 8.185], [2.59, 8.597, 5.945], [10.284, 9.016, 6.223], [8.441, 7.936, 7.722], [7.058, 3.7, 11.81], [9.721, 1.401, 10.502], [6.064, 0.06, 6.666], [7.864, 3.404, 6.246], [1.165, 8.214, 6.652], [2.559, 4.74, 5.498], [1.379, 4.453, 8.001], [7.296, 0.707, 9.836], [2.233, 0.769, 11.48], [1.242, 4.994, 6.45], [0.971, 6.608, 6.481], [2.537, 6.593, 9.526], [9.625, 1.88, 12.102], [8.866, 0.227, 9.834], [6.428, 8.779, 10.068], [6.964, 4.04, 10.227], [9.262, 3.897, 6.91], [3.867, 6.323, 8.739], [2.601, 8.913, 10.544], [5.434, 0.229, 8.166], [4.122, 8.143, 6.351], [0.385, 7.337, 10.408], [6.134, 4.733, 9.039], [9.126, 5.378, 7.552], [7.634, 10.082, 6.509], [3.843, 5.244, 7.545], [4.476, 2.374, 19.722], [5.678, 7.644, 23.624], [5.677, 10.367, 23.43], [7.48, 7.354, 20.197], [9.178, 7.643, 23.622], [7.43, 5.157, 25.385], [5.095, 3.922, 16.272], [7.388, 6.024, 21.758], [9.18, 10.367, 23.431], [0.427, 2.716, 25.435], [9.178, 3.864, 25.012], [9.465, 4.96, 21.254], [5.675, -0.038, 21.275], [3.927, 5.158, 25.385], [9.176, 2.393, 23.622], [5.536, 7.084, 17.119], [3.927, 7.966, 25.437], [7.428, 2.716, 25.44], [9.24, 0.242, 21.058], [8.682, 3.298, 20.512], [9.574, 5.951, 12.295], [9.179, 9.113, 25.014], [0.428, 7.966, 25.436], [0.429, 10.408, 25.387], [8.867, 1.309, 19.279], [2.134, 5.348, 21.323], [4.032, 1.17, 21.702], [8.686, 8.892, 20.633], [6.585, 9.024, 16.661], [9.047, 6.129, 19.756], [3.065, 9.258, 20.644], [0.427, 5.158, 25.385], [2.179, 3.863, 25.012], [10.3, 0.598, 17.756], [3.982, 6.423, 21.81], [4.325, 8.208, 18.157], [7.428, 10.406, 25.387], [5.839, 8.557, 20.815], [2.742, 6.649, 14.437], [9.18, 5.117, 23.428], [3.652, 4.078, 20.689], [2.179, 10.366, 23.43], [5.679, 5.118, 23.429], [5.679, 2.393, 23.624], [7.403, 0.844, 21.724], [5.679, 3.864, 25.012], [7.428, 6.529, 23.911], [0.382, 1.126, 21.851], [5.673, 6.222, 19.66], [0.427, 6.395, 21.836], [2.179, 2.392, 23.622], [4.738, 7.546, 15.32], [3.928, 2.717, 25.438], [3.928, 1.277, 23.913], [5.526, 4.97, 21.262], [7.429, 7.965, 25.439], [2.177, 5.117, 23.429], [2.178, 9.113, 25.013], [2.565, 1.7, 19.558], [0.729, 4.171, 20.587], [0.427, 6.528, 23.911], [5.679, 9.114, 25.014], [0.427, 1.278, 23.912], [2.178, 7.644, 23.62], [3.928, 10.407, 25.388], [7.414, 7.547, 18.15], [2.408, 6.485, 19.684], [2.077, 0.452, 20.948], [6.685, 5.418, 16.069], [7.427, 1.278, 23.913], [3.928, 6.529, 23.911], [4.031, 7.659, 20.054], [8.256, 3.316, 18.15], [4.29, 5.481, 17.112], [8.173, 9.938, 14.783], [5.704, 10.133, 14.235], [7.882, 5.252, 15.477], [8.933, 1.446, 16.327], [1.39, 8.534, 16.266], [8.722, 4.192, 15.714], [8.818, 9.418, 17.515], [1.868, 3.994, 18.259], [5.416, 0.626, 19.425], [0.444, 10.337, 19.682], [0.669, 5.395, 14.617], [3.378, 7.576, 15.176], [2.688, 8.657, 15.719], [0.719, 7.363, 16.305], [4.653, -0.081, 13.544], [8.559, 2.664, 19.34], [8.32, 6.23, 14.526], [0.29, 7.839, 18.999], [4.411, 0.017, 16.905], [6.645, 2.666, 16.096], [7.658, 8.763, 17.473], [4.051, 6.332, 12.48], [4.329, 2.781, 17.697], [6.063, 3.293, 20.512], [4.069, 1.209, 13.566]]}, "run_times": ["melt and quench of 2 cells with the learned potential PET-MAD, 64 runs (171 atoms): 2,115 to 7,243 s each on 4 vCPUs (AMD EPYC, Intel Xeon).", "r²SCAN relaxation, 126 runs (171 atoms): 145 to 894 s each on 16 vCPUs (AMD EPYC, Intel Xeon).", "HSE06 single point, 4 runs (171 atoms): 556 to 896 s each on 16 vCPUs (AMD EPYC, Intel Xeon)."]}